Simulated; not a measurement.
{"material": "amorphous Ta₀.₇Al₀.₃O₂.₂ on 4H-SiC", "family": "amorphous insulators on GaN and silicon carbide", "design": {"channel": "4H-SiC", "host": "Ta", "guest": "Al", "share": 0.3, "nitrogen": 0}, "what": "one periodic stack of amorphous Ta₀.₇Al₀.₃O₂.₂ and 4H-SiC(0001), with two interfaces", "formula": "Al9Ta21C120H24O78Si120", "method": "Quenched from the melt with the learned potential PET-MAD, and partly relaxed in r²SCAN with the channel's inner planes held. The barriers use this stack's line-up, HSE06 edges for the channel, and dielectric-dependent PBE0 edges for the vibrating glass. The channel is two mirrored halves, whose backs are capped with hydrogen and face each other across a gap.", "check_against_measurements": {"summary": "Barriers for holes were compared with 18 photoemission values from three groups, mostly of simple oxides on GaN. A change of insulator within one group's values was 0.63 eV off, against 1.03 eV for predicting no change, but among the metal oxides alone it was hardly better than predicting no change. Barriers for electrons failed the same check (1.6 eV off, no better than no change), and oxynitrides, the interface's own dipole and the other properties are unchecked.", "properties": {"barrier for holes": {"bar": "missed, with an error in a change of 0.63 eV, where 0.5 was allowed and predicting no change gives 1.03", "least_change_taken_as_resolved": "0.65 eV"}}, "failed": {"barrier for electrons": "an error in a change of 1.63 eV, against a bar of 0.50 and 1.60 for predicting no change"}}, "known_limit": "Against 12 measured cases on GaN and SiC, ten of this method's conduction edges were within about 0.8 eV, as often high as low. MgO's was about 3 eV too low, and that of an oxide of Al and Ti 1.5 eV too high. So a change in the barrier for electrons between insulators was no better than predicting none.", "caveats": ["By our own rule, a cell is partly crystallised if its cations' strongest Bragg peak is over half a perfect crystal's. Glassy ones have 0.15 to 0.4 of it, and some lie between.", "The hybrid's gaps of these glasses can miss those of real films by about 2 eV either way. Silica's is 9.9 eV against a measured 8.9 (Afanas'ev and Stesmans, 2000), and MgO's barriers on GaN are 2.3 eV for holes and 0.1 for electrons, against a measured 1.2 and 2.8 (Supardan and colleagues, 2019)."], "quench_ps": 13.8, "partly_crystallised": false, "strongest_bragg_peak_of_the_cations": 0.279, "barriers_ev": {"electrons": 0.127, "holes": 2.819}, "r2scan_gap_at_one_k_point_ev": 1.963, "largest_force_left_ev_angstrom": 0.278, "structure_from_learned_potential": {"lattice_angstrom": [[9.228, 5.328, 0.0], [-9.228, 5.328, 0.0], [0.0, 0.0, 45.318]], "sites_fractional": [["Si", 0.9996, 0.5005, 0.6041], ["Si", 0.1642, 0.8325, 0.6044], ["Si", 0.0022, 0.0027, 0.6053], ["Si", 0.165, 0.337, 0.6061], ["Si", 0.3368, 0.6704, 0.6042], ["Si", 0.3301, 0.1676, 0.6048], ["Si", 0.5027, 0.5034, 0.6054], ["Si", 0.6694, 0.8374, 0.6048], ["Si", 0.5024, 0.0048, 0.6065], ["Si", 0.6642, 0.3338, 0.6052], ["Si", 0.8337, 0.6681, 0.6037], ["Si", 0.8333, 0.1701, 0.6053], ["C", 0.1673, 0.6677, 0.5911], ["C", 0.3323, 0.9999, 0.5917], ["C", 0.1658, 0.1706, 0.591], ["C", 0.3343, 0.5019, 0.5917], ["C", 0.5019, 0.8374, 0.5913], ["C", 0.4981, 0.3341, 0.5913], ["C", 0.6686, 0.6692, 0.5902], ["C", 0.8355, 0.0037, 0.5914], ["C", 0.6665, 0.1689, 0.591], ["C", 0.8332, 0.5012, 0.591], ["C", 0.9997, 0.8344, 0.5905], ["C", 0.9999, 0.336, 0.5904], ["Si", 0.1668, 0.6667, 0.5492], ["Si", 0.3333, 0.9999, 0.5497], ["Si", 0.1663, 0.1676, 0.5495], ["Si", 0.3334, 0.4999, 0.5497], ["Si", 0.5005, 0.8343, 0.5495], ["Si", 0.4994, 0.3333, 0.5496], ["Si", 0.667, 0.667, 0.5491], ["Si", 0.8339, 0.0008, 0.5497], ["Si", 0.6664, 0.1668, 0.5496], ["Si", 0.8331, 0.4998, 0.5492], ["Si", 0.9998, 0.8337, 0.5491], ["Si", 0.9999, 0.3335, 0.5492], ["C", 0.1667, 0.5, 0.5354], ["C", 0.3333, 0.8333, 0.5354], ["C", 0.1667, 1.0, 0.5354], ["C", 0.3333, 0.3333, 0.5354], ["C", 0.5, 0.6667, 0.5354], ["C", 0.5, 0.1667, 0.5354], ["C", 0.6667, 0.5, 0.5354], ["C", 0.8333, 0.8333, 0.5354], ["C", 0.6667, 1.0, 0.5354], ["C", 0.8333, 0.3333, 0.5354], ["C", 0.0, 0.6667, 0.5354], ["C", 0.0, 0.1667, 0.5354], ["Si", 0.1667, 0.5, 0.4936], ["Si", 0.3333, 0.8333, 0.4936], ["Si", 0.1667, 1.0, 0.4936], ["Si", 0.3333, 0.3333, 0.4936], ["Si", 0.5, 0.6667, 0.4936], ["Si", 0.5, 0.1667, 0.4936], ["Si", 0.6667, 0.5, 0.4936], ["Si", 0.8333, 0.8333, 0.4936], ["Si", 0.6667, 1.0, 0.4936], ["Si", 0.8333, 0.3333, 0.4936], ["Si", 0.0, 0.6667, 0.4936], ["Si", 0.0, 0.1667, 0.4936], ["C", 0.1667, 0.6667, 0.4797], ["C", 0.3333, 0.0, 0.4797], ["C", 0.1667, 0.1667, 0.4797], ["C", 0.3333, 0.5, 0.4797], ["C", 0.5, 0.8333, 0.4797], ["C", 0.5, 0.3333, 0.4797], ["C", 0.6667, 0.6667, 0.4797], ["C", 0.8333, 0.0, 0.4797], ["C", 0.6667, 0.1667, 0.4797], ["C", 0.8333, 0.5, 0.4797], ["C", 0.0, 0.8333, 0.4797], ["C", 0.0, 0.3333, 0.4797], ["Si", 0.1667, 0.6667, 0.438], ["Si", 0.3333, 0.0, 0.438], ["Si", 0.1667, 0.1667, 0.438], ["Si", 0.3333, 0.5, 0.438], ["Si", 0.5, 0.8333, 0.438], ["Si", 0.5, 0.3333, 0.438], ["Si", 0.6667, 0.6667, 0.438], ["Si", 0.8333, 0.0, 0.438], ["Si", 0.6667, 0.1667, 0.438], ["Si", 0.8333, 0.5, 0.438], ["Si", 0.0, 0.8333, 0.438], ["Si", 0.0, 0.3333, 0.438], ["C", 1.0, 0.5, 0.4243], ["C", 0.1667, 0.8333, 0.4243], ["C", 0.0, 0.0, 0.4243], ["C", 0.1667, 0.3333, 0.4243], ["C", 0.3333, 0.6667, 0.4243], ["C", 0.3333, 0.1667, 0.4243], ["C", 0.5, 0.5, 0.4243], ["C", 0.6667, 0.8333, 0.4243], ["C", 0.5, 1.0, 0.4243], ["C", 0.6667, 0.3333, 0.4243], ["C", 0.8333, 0.6667, 0.4243], ["C", 0.8333, 0.1667, 0.4243], ["Si", 1.0, 0.5, 0.3825], ["Si", 0.1667, 0.8333, 0.3825], ["Si", 0.0, 0.0, 0.3825], ["Si", 0.1667, 0.3333, 0.3825], ["Si", 0.3333, 0.6667, 0.3825], ["Si", 0.3333, 0.1667, 0.3825], ["Si", 0.5, 0.5, 0.3825], ["Si", 0.6667, 0.8333, 0.3825], ["Si", 0.5, 1.0, 0.3825], ["Si", 0.6667, 0.3333, 0.3825], ["Si", 0.8333, 0.6667, 0.3825], ["Si", 0.8333, 0.1667, 0.3825], ["C", 0.1667, 0.6667, 0.3686], ["C", 0.3333, 0.0, 0.3686], ["C", 0.1667, 0.1667, 0.3686], ["C", 0.3333, 0.5, 0.3686], ["C", 0.5, 0.8333, 0.3686], ["C", 0.5, 0.3333, 0.3686], ["C", 0.6667, 0.6667, 0.3686], ["C", 0.8333, 0.0, 0.3686], ["C", 0.6667, 0.1667, 0.3686], ["C", 0.8333, 0.5, 0.3686], ["C", 0.0, 0.8333, 0.3686], ["C", 0.0, 0.3333, 0.3686], ["H", 0.1667, 0.6667, 0.3449], ["H", 0.3333, 0.0, 0.3449], ["H", 0.1667, 0.1667, 0.3449], ["H", 0.3333, 0.5, 0.3449], ["H", 0.5, 0.8333, 0.3449], ["H", 0.5, 0.3333, 0.3449], ["H", 0.6667, 0.6667, 0.3449], ["H", 0.8333, 0.0, 0.3449], ["H", 0.6667, 0.1667, 0.3449], ["H", 0.8333, 0.5, 0.3449], ["H", 0.0, 0.8333, 0.3449], ["H", 0.0, 0.3333, 0.3449], ["Si", 0.9971, 0.5025, 0.9981], ["Si", 0.1595, 0.8301, 0.9982], ["Si", 0.008, 0.0042, 0.9984], ["Si", 0.1728, 0.3416, 0.9984], ["Si", 0.335, 0.6721, 0.0011], ["Si", 0.3342, 0.1769, 0.0005], ["Si", 0.5005, 0.5065, 0.0009], ["Si", 0.6695, 0.8353, 0.0026], ["Si", 0.4961, 0.0046, 0.0001], ["Si", 0.6623, 0.3324, 0.9998], ["Si", 0.8307, 0.6687, 0.0024], ["Si", 0.8291, 0.1651, 0.0002], ["C", 0.1654, 0.6672, 0.013], ["C", 0.3274, 0.002, 0.0127], ["C", 0.1669, 0.1722, 0.0137], ["C", 0.3349, 0.5064, 0.0147], ["C", 0.5016, 0.8393, 0.0141], ["C", 0.5011, 0.3395, 0.0145], ["C", 0.6658, 0.6682, 0.0155], ["C", 0.8384, 0.0029, 0.0132], ["C", 0.665, 0.1677, 0.0143], ["C", 0.8313, 0.4999, 0.0136], ["C", 0.999, 0.8356, 0.0141], ["C", 0.9993, 0.3354, 0.0114], ["Si", 0.1661, 0.6665, 0.0551], ["Si", 0.3317, 0.0001, 0.055], ["Si", 0.1665, 0.1675, 0.0553], ["Si", 0.3334, 0.5008, 0.0558], ["Si", 0.5, 0.8345, 0.0558], ["Si", 0.5003, 0.3345, 0.0558], ["Si", 0.6662, 0.6664, 0.0565], ["Si", 0.835, 0.0008, 0.0554], ["Si", 0.6663, 0.1669, 0.0557], ["Si", 0.833, 0.4995, 0.0554], ["Si", 0.0005, 0.8344, 0.0555], ["Si", 0.0001, 0.334, 0.0546], ["C", 0.1667, 0.5, 0.0693], ["C", 0.3333, 0.8333, 0.0693], ["C", 0.1667, 1.0, 0.0693], ["C", 0.3333, 0.3333, 0.0693], ["C", 0.5, 0.6667, 0.0693], ["C", 0.5, 0.1667, 0.0693], ["C", 0.6667, 0.5, 0.0693], ["C", 0.8333, 0.8333, 0.0693], ["C", 0.6667, 1.0, 0.0693], ["C", 0.8333, 0.3333, 0.0693], ["C", 0.0, 0.6667, 0.0693], ["C", 0.0, 0.1667, 0.0693], ["Si", 0.1667, 0.5, 0.1111], ["Si", 0.3333, 0.8333, 0.1111], ["Si", 0.1667, 1.0, 0.1111], ["Si", 0.3333, 0.3333, 0.1111], ["Si", 0.5, 0.6667, 0.1111], ["Si", 0.5, 0.1667, 0.1111], ["Si", 0.6667, 0.5, 0.1111], ["Si", 0.8333, 0.8333, 0.1111], ["Si", 0.6667, 1.0, 0.1111], ["Si", 0.8333, 0.3333, 0.1111], ["Si", 0.0, 0.6667, 0.1111], ["Si", 0.0, 0.1667, 0.1111], ["C", 0.1667, 0.6667, 0.125], ["C", 0.3333, 0.0, 0.125], ["C", 0.1667, 0.1667, 0.125], ["C", 0.3333, 0.5, 0.125], ["C", 0.5, 0.8333, 0.125], ["C", 0.5, 0.3333, 0.125], ["C", 0.6667, 0.6667, 0.125], ["C", 0.8333, 0.0, 0.125], ["C", 0.6667, 0.1667, 0.125], ["C", 0.8333, 0.5, 0.125], ["C", 0.0, 0.8333, 0.125], ["C", 0.0, 0.3333, 0.125], ["Si", 0.1667, 0.6667, 0.1667], ["Si", 0.3333, 0.0, 0.1667], ["Si", 0.1667, 0.1667, 0.1667], ["Si", 0.3333, 0.5, 0.1667], ["Si", 0.5, 0.8333, 0.1667], ["Si", 0.5, 0.3333, 0.1667], ["Si", 0.6667, 0.6667, 0.1667], ["Si", 0.8333, 0.0, 0.1667], ["Si", 0.6667, 0.1667, 0.1667], ["Si", 0.8333, 0.5, 0.1667], ["Si", 0.0, 0.8333, 0.1667], ["Si", 0.0, 0.3333, 0.1667], ["C", 1.0, 0.5, 0.1805], ["C", 0.1667, 0.8333, 0.1805], ["C", 0.0, 0.0, 0.1805], ["C", 0.1667, 0.3333, 0.1805], ["C", 0.3333, 0.6667, 0.1805], ["C", 0.3333, 0.1667, 0.1805], ["C", 0.5, 0.5, 0.1805], ["C", 0.6667, 0.8333, 0.1805], ["C", 0.5, 1.0, 0.1805], ["C", 0.6667, 0.3333, 0.1805], ["C", 0.8333, 0.6667, 0.1805], ["C", 0.8333, 0.1667, 0.1805], ["Si", 1.0, 0.5, 0.2222], ["Si", 0.1667, 0.8333, 0.2222], ["Si", 0.0, 0.0, 0.2222], ["Si", 0.1667, 0.3333, 0.2222], ["Si", 0.3333, 0.6667, 0.2222], ["Si", 0.3333, 0.1667, 0.2222], ["Si", 0.5, 0.5, 0.2222], ["Si", 0.6667, 0.8333, 0.2222], ["Si", 0.5, 1.0, 0.2222], ["Si", 0.6667, 0.3333, 0.2222], ["Si", 0.8333, 0.6667, 0.2222], ["Si", 0.8333, 0.1667, 0.2222], ["C", 0.1667, 0.6667, 0.2362], ["C", 0.3333, 0.0, 0.2362], ["C", 0.1667, 0.1667, 0.2362], ["C", 0.3333, 0.5, 0.2362], ["C", 0.5, 0.8333, 0.2362], ["C", 0.5, 0.3333, 0.2362], ["C", 0.6667, 0.6667, 0.2362], ["C", 0.8333, 0.0, 0.2362], ["C", 0.6667, 0.1667, 0.2362], ["C", 0.8333, 0.5, 0.2362], ["C", 0.0, 0.8333, 0.2362], ["C", 0.0, 0.3333, 0.2362], ["H", 0.1667, 0.6667, 0.2598], ["H", 0.3333, 0.0, 0.2598], ["H", 0.1667, 0.1667, 0.2598], ["H", 0.3333, 0.5, 0.2598], ["H", 0.5, 0.8333, 0.2598], ["H", 0.5, 0.3333, 0.2598], ["H", 0.6667, 0.6667, 0.2598], ["H", 0.8333, 0.0, 0.2598], ["H", 0.6667, 0.1667, 0.2598], ["H", 0.8333, 0.5, 0.2598], ["H", 0.0, 0.8333, 0.2598], ["H", 0.0, 0.3333, 0.2598], ["O", 0.0365, 0.0077, 0.9624], ["O", 0.7497, 0.4255, 0.7481], ["Ta", 0.3482, 0.09, 0.7901], ["O", 0.6524, 0.6696, 0.6933], ["O", 0.9922, 0.0657, 0.7489], ["O", 0.6615, 0.841, 0.759], ["O", 0.4854, 0.017, 0.9643], ["O", 0.1961, 0.2337, 0.9165], ["Ta", 0.7368, 0.5491, 0.7766], ["O", 0.6564, 0.4221, 0.8076], ["O", 0.4889, 0.8076, 0.8054], ["O", 0.9822, 0.5141, 0.962], ["O", 0.4072, 0.1826, 0.8281], ["Ta", 0.5036, 0.5172, 0.7149], ["O", 0.4109, 0.7135, 0.8606], ["O", 0.9624, 0.3334, 0.6955], ["O", 0.5097, 0.0125, 0.6418], ["O", 0.4932, 0.336, 0.9173], ["O", 0.6511, 0.2092, 0.6959], ["O", 0.8103, 0.2918, 0.8127], ["O", 0.3585, 0.6917, 0.9642], ["O", 0.855, 0.0313, 0.8041], ["O", 0.6395, 0.3082, 0.9643], ["Ta", 0.1966, 0.1618, 0.7383], ["Al", 0.5417, 0.6995, 0.7846], ["O", 0.8445, 0.1876, 0.6408], ["O", 0.0161, 0.8241, 0.6883], ["O", 0.9289, 0.6809, 0.785], ["O", 0.6676, 0.8174, 0.9667], ["O", 0.5239, 0.3774, 0.6958], ["Ta", 0.1008, 0.0124, 0.9219], ["O", 0.3642, 0.572, 0.7005], ["O", 0.7701, 0.1531, 0.7456], ["Al", 0.6406, 0.4402, 0.8923], ["O", 0.3185, 0.3552, 0.7325], ["O", 0.3126, 0.153, 0.6405], ["O", 0.005, 0.8129, 0.9131], ["O", 0.0217, 0.9974, 0.6407], ["O", 0.1427, 0.8173, 0.641], ["Al", 0.6728, 0.6803, 0.6555], ["O", 0.9985, 0.4995, 0.6413], ["O", 0.2777, 0.8922, 0.8022], ["O", 0.8864, 0.6674, 0.8449], ["O", 0.8022, 0.5275, 0.9127], ["Ta", 0.8134, 0.022, 0.7645], ["O", 0.4156, 0.5416, 0.9146], ["Ta", 0.0572, 0.7536, 0.8235], ["O", 0.3513, 0.2107, 0.9648], ["Ta", 0.386, 0.5346, 0.8694], ["O", 0.2806, 0.0512, 0.748], ["O", 0.2892, 0.0392, 0.9215], ["O", 0.2052, 0.3614, 0.9638], ["O", 0.268, 0.2239, 0.7833], ["O", 0.9861, 0.4202, 0.7533], ["O", 0.6616, 0.3385, 0.6405], ["Al", 0.2903, 0.3896, 0.798], ["O", 0.8238, 0.6666, 0.966], ["O", 0.1499, 0.3461, 0.6418], ["O", 0.9601, 0.1854, 0.8523], ["O", 0.5375, 0.1487, 0.7851], ["Ta", 0.3381, 0.7067, 0.6811], ["O", 0.3323, 0.0114, 0.6857], ["O", 0.148, 0.6615, 0.6905], ["O", 0.7846, 0.8521, 0.8541], ["O", 0.4847, 0.8788, 0.695], ["O", 0.0838, 0.5881, 0.8123], ["Ta", 0.0438, 0.2335, 0.8903], ["O", 0.3395, 0.6794, 0.6407], ["Ta", 0.1748, 0.0136, 0.6681], ["O", 0.6752, 0.8297, 0.6404], ["O", 0.8305, 0.6654, 0.6415], ["Ta", 0.5084, 0.7066, 0.9409], ["Al", 0.993, 0.3322, 0.6574], ["O", 0.497, 0.5219, 0.9642], ["Ta", 0.989, 0.4078, 0.7947], ["O", 0.5936, 0.5589, 0.8707], ["Al", 0.6562, 0.3603, 0.6772], ["Ta", 0.6122, 0.2413, 0.8288], ["Ta", 0.8326, 0.3291, 0.7236], ["Al", 0.3472, 0.3616, 0.9408], ["O", 0.803, 0.1397, 0.9641], ["O", 0.8953, 0.2611, 0.9066], ["O", 0.1508, 0.1233, 0.6977], ["Ta", 0.4871, 0.1649, 0.9373], ["O", 0.9065, 0.0401, 0.9158], ["O", 0.5244, 0.5237, 0.6408], ["O", 0.3789, 0.5468, 0.7788], ["O", 0.655, 0.3329, 0.8647], ["O", 0.063, 0.9424, 0.8195], ["Al", 0.5083, 0.0423, 0.6796], ["Ta", 0.9887, 0.6606, 0.6702], ["O", 0.2026, 0.7937, 0.8521], ["O", 0.1023, 0.3282, 0.8009], ["Ta", 0.9497, 0.0066, 0.8404], ["O", 0.6139, 0.1369, 0.9131], ["O", 0.5415, 0.0371, 0.8434], ["Ta", 0.3965, 0.8538, 0.8334], ["O", 0.5956, 0.8736, 0.9173], ["O", 0.8338, 0.495, 0.6909], ["O", 0.3539, 0.4335, 0.835], ["O", 0.6685, 0.6689, 0.8055], ["Al", 0.7216, 0.6704, 0.8425], ["O", 0.0709, 0.0544, 0.8768], ["Ta", 0.7552, 0.0807, 0.9253], ["O", 0.187, 0.4265, 0.8806], ["O", 0.6093, 0.5782, 0.7509], ["O", 0.1259, 0.8009, 0.9632], ["Ta", 0.9451, 0.6484, 0.9392]]}, "structure_after_r2scan": {"lattice_angstrom": [[9.228, 5.328, 0.0], [-9.228, 5.328, 0.0], [0.0, 0.0, 45.318]], "sites_fractional": [["Si", 0.9991, 0.4977, 0.6037], ["Si", 0.164, 0.8298, 0.6042], ["Si", 0.0023, 0.0002, 0.6053], ["Si", 0.1652, 0.3345, 0.6057], ["Si", 0.3365, 0.6674, 0.6041], ["Si", 0.3304, 0.1648, 0.6046], ["Si", 0.5022, 0.5005, 0.6052], ["Si", 0.6695, 0.8342, 0.6051], ["Si", 0.5026, 0.0018, 0.606], ["Si", 0.6646, 0.3312, 0.6047], ["Si", 0.8338, 0.6652, 0.6035], ["Si", 0.8326, 0.167, 0.6049], ["C", 0.1673, 0.6653, 0.5912], ["C", 0.3323, 0.9975, 0.5917], ["C", 0.1662, 0.1683, 0.5911], ["C", 0.3343, 0.4997, 0.5916], ["C", 0.502, 0.8346, 0.5915], ["C", 0.4981, 0.3317, 0.5913], ["C", 0.6686, 0.6667, 0.5904], ["C", 0.8352, 0.0008, 0.5916], ["C", 0.6663, 0.1664, 0.5908], ["C", 0.8332, 0.499, 0.5909], ["C", 0.9995, 0.8321, 0.5906], ["C", 0.9998, 0.3334, 0.5902], ["Si", 0.1669, 0.6664, 0.5491], ["Si", 0.3332, 0.9994, 0.5496], ["Si", 0.1663, 0.1673, 0.5495], ["Si", 0.3334, 0.4995, 0.5496], ["Si", 0.5006, 0.8338, 0.5496], ["Si", 0.4992, 0.3328, 0.5495], ["Si", 0.6671, 0.6667, 0.5491], ["Si", 0.8338, 0.0002, 0.5497], ["Si", 0.6664, 0.1664, 0.5494], ["Si", 0.8331, 0.4995, 0.5491], ["Si", 0.9996, 0.8333, 0.5491], ["Si", 0.9999, 0.3332, 0.5491], ["C", 0.1667, 0.5, 0.5354], ["C", 0.3333, 0.8333, 0.5354], ["C", 0.1667, 1.0, 0.5354], ["C", 0.3333, 0.3333, 0.5354], ["C", 0.5, 0.6667, 0.5354], ["C", 0.5, 0.1667, 0.5354], ["C", 0.6667, 0.5, 0.5354], ["C", 0.8333, 0.8333, 0.5354], ["C", 0.6667, 1.0, 0.5354], ["C", 0.8333, 0.3333, 0.5354], ["C", 0.0, 0.6667, 0.5354], ["C", 0.0, 0.1667, 0.5354], ["Si", 0.1667, 0.5, 0.4936], ["Si", 0.3333, 0.8333, 0.4936], ["Si", 0.1667, 1.0, 0.4936], ["Si", 0.3333, 0.3333, 0.4936], ["Si", 0.5, 0.6667, 0.4936], ["Si", 0.5, 0.1667, 0.4936], ["Si", 0.6667, 0.5, 0.4936], ["Si", 0.8333, 0.8333, 0.4936], ["Si", 0.6667, 1.0, 0.4936], ["Si", 0.8333, 0.3333, 0.4936], ["Si", 0.0, 0.6667, 0.4936], ["Si", 0.0, 0.1667, 0.4936], ["C", 0.1667, 0.6667, 0.4797], ["C", 0.3333, 0.0, 0.4797], ["C", 0.1667, 0.1667, 0.4797], ["C", 0.3333, 0.5, 0.4797], ["C", 0.5, 0.8333, 0.4797], ["C", 0.5, 0.3333, 0.4797], ["C", 0.6667, 0.6667, 0.4797], ["C", 0.8333, 0.0, 0.4797], ["C", 0.6667, 0.1667, 0.4797], ["C", 0.8333, 0.5, 0.4797], ["C", 0.0, 0.8333, 0.4797], ["C", 0.0, 0.3333, 0.4797], ["Si", 0.1667, 0.6667, 0.438], ["Si", 0.3333, 0.0, 0.438], ["Si", 0.1667, 0.1667, 0.438], ["Si", 0.3333, 0.5, 0.438], ["Si", 0.5, 0.8333, 0.438], ["Si", 0.5, 0.3333, 0.438], ["Si", 0.6667, 0.6667, 0.438], ["Si", 0.8333, 0.0, 0.438], ["Si", 0.6667, 0.1667, 0.438], ["Si", 0.8333, 0.5, 0.438], ["Si", 0.0, 0.8333, 0.438], ["Si", 0.0, 0.3333, 0.438], ["C", 1.0, 0.5, 0.4243], ["C", 0.1667, 0.8333, 0.4243], ["C", 0.0, 0.0, 0.4243], ["C", 0.1667, 0.3333, 0.4243], ["C", 0.3333, 0.6667, 0.4243], ["C", 0.3333, 0.1667, 0.4243], ["C", 0.5, 0.5, 0.4243], ["C", 0.6667, 0.8333, 0.4243], ["C", 0.5, 1.0, 0.4243], ["C", 0.6667, 0.3333, 0.4243], ["C", 0.8333, 0.6667, 0.4243], ["C", 0.8333, 0.1667, 0.4243], ["Si", 1.0, 0.5, 0.3825], ["Si", 0.1667, 0.8333, 0.3825], ["Si", 0.0, 0.0, 0.3825], ["Si", 0.1667, 0.3333, 0.3825], ["Si", 0.3333, 0.6667, 0.3825], ["Si", 0.3333, 0.1667, 0.3825], ["Si", 0.5, 0.5, 0.3825], ["Si", 0.6667, 0.8333, 0.3825], ["Si", 0.5, 1.0, 0.3825], ["Si", 0.6667, 0.3333, 0.3825], ["Si", 0.8333, 0.6667, 0.3825], ["Si", 0.8333, 0.1667, 0.3825], ["C", 0.1667, 0.6667, 0.3686], ["C", 0.3333, 0.0, 0.3686], ["C", 0.1667, 0.1667, 0.3686], ["C", 0.3333, 0.5, 0.3686], ["C", 0.5, 0.8333, 0.3686], ["C", 0.5, 0.3333, 0.3686], ["C", 0.6667, 0.6667, 0.3686], ["C", 0.8333, 0.0, 0.3686], ["C", 0.6667, 0.1667, 0.3686], ["C", 0.8333, 0.5, 0.3686], ["C", 0.0, 0.8333, 0.3686], ["C", 0.0, 0.3333, 0.3686], ["H", 0.1667, 0.6667, 0.3449], ["H", 0.3333, 0.0, 0.3449], ["H", 0.1667, 0.1667, 0.3449], ["H", 0.3333, 0.5, 0.3449], ["H", 0.5, 0.8333, 0.3449], ["H", 0.5, 0.3333, 0.3449], ["H", 0.6667, 0.6667, 0.3449], ["H", 0.8333, 0.0, 0.3449], ["H", 0.6667, 0.1667, 0.3449], ["H", 0.8333, 0.5, 0.3449], ["H", 0.0, 0.8333, 0.3449], ["H", 0.0, 0.3333, 0.3449], ["Si", 0.9974, 0.4996, 0.9982], ["Si", 0.1589, 0.8276, 0.998], ["Si", 0.0075, 0.0013, 0.9989], ["Si", 0.1728, 0.3379, 0.9981], ["Si", 0.3349, 0.6691, 0.0008], ["Si", 0.3339, 0.1731, 0.0005], ["Si", 0.5005, 0.5031, 0.0011], ["Si", 0.6688, 0.8325, 0.0023], ["Si", 0.4962, 0.001, 0.0005], ["Si", 0.6623, 0.3293, 0.9999], ["Si", 0.8303, 0.6658, 0.0021], ["Si", 0.8294, 0.1624, 0.9996], ["C", 0.1658, 0.6652, 0.0127], ["C", 0.3274, 0.9992, 0.0126], ["C", 0.1671, 0.1696, 0.0137], ["C", 0.3344, 0.5034, 0.0144], ["C", 0.5012, 0.8361, 0.014], ["C", 0.5008, 0.3365, 0.0144], ["C", 0.666, 0.666, 0.0153], ["C", 0.8376, 0.0004, 0.0129], ["C", 0.6657, 0.1652, 0.0141], ["C", 0.8312, 0.4976, 0.0134], ["C", 0.9983, 0.8325, 0.014], ["C", 0.9994, 0.3326, 0.011], ["Si", 0.1663, 0.6662, 0.055], ["Si", 0.3314, 0.9995, 0.055], ["Si", 0.1666, 0.1671, 0.0553], ["Si", 0.3332, 0.5004, 0.0557], ["Si", 0.5, 0.8339, 0.0558], ["Si", 0.5002, 0.3341, 0.0558], ["Si", 0.6663, 0.666, 0.0564], ["Si", 0.8348, 0.0003, 0.0553], ["Si", 0.6665, 0.1664, 0.0556], ["Si", 0.8328, 0.499, 0.0553], ["Si", 0.0002, 0.8337, 0.0555], ["Si", 0.0, 0.3333, 0.0545], ["C", 0.1667, 0.5, 0.0693], ["C", 0.3333, 0.8333, 0.0693], ["C", 0.1667, 1.0, 0.0693], ["C", 0.3333, 0.3333, 0.0693], ["C", 0.5, 0.6667, 0.0693], ["C", 0.5, 0.1667, 0.0693], ["C", 0.6667, 0.5, 0.0693], ["C", 0.8333, 0.8333, 0.0693], ["C", 0.6667, 1.0, 0.0693], ["C", 0.8333, 0.3333, 0.0693], ["C", 0.0, 0.6667, 0.0693], ["C", 0.0, 0.1667, 0.0693], ["Si", 0.1667, 0.5, 0.1111], ["Si", 0.3333, 0.8333, 0.1111], ["Si", 0.1667, 1.0, 0.1111], ["Si", 0.3333, 0.3333, 0.1111], ["Si", 0.5, 0.6667, 0.1111], ["Si", 0.5, 0.1667, 0.1111], ["Si", 0.6667, 0.5, 0.1111], ["Si", 0.8333, 0.8333, 0.1111], ["Si", 0.6667, 1.0, 0.1111], ["Si", 0.8333, 0.3333, 0.1111], ["Si", 0.0, 0.6667, 0.1111], ["Si", 0.0, 0.1667, 0.1111], ["C", 0.1667, 0.6667, 0.125], ["C", 0.3333, 0.0, 0.125], ["C", 0.1667, 0.1667, 0.125], ["C", 0.3333, 0.5, 0.125], ["C", 0.5, 0.8333, 0.125], ["C", 0.5, 0.3333, 0.125], ["C", 0.6667, 0.6667, 0.125], ["C", 0.8333, 0.0, 0.125], ["C", 0.6667, 0.1667, 0.125], ["C", 0.8333, 0.5, 0.125], ["C", 0.0, 0.8333, 0.125], ["C", 0.0, 0.3333, 0.125], ["Si", 0.1667, 0.6667, 0.1667], ["Si", 0.3333, 0.0, 0.1667], ["Si", 0.1667, 0.1667, 0.1667], ["Si", 0.3333, 0.5, 0.1667], ["Si", 0.5, 0.8333, 0.1667], ["Si", 0.5, 0.3333, 0.1667], ["Si", 0.6667, 0.6667, 0.1667], ["Si", 0.8333, 0.0, 0.1667], ["Si", 0.6667, 0.1667, 0.1667], ["Si", 0.8333, 0.5, 0.1667], ["Si", 0.0, 0.8333, 0.1667], ["Si", 0.0, 0.3333, 0.1667], ["C", 1.0, 0.5, 0.1805], ["C", 0.1667, 0.8333, 0.1805], ["C", 0.0, 0.0, 0.1805], ["C", 0.1667, 0.3333, 0.1805], ["C", 0.3333, 0.6667, 0.1805], ["C", 0.3333, 0.1667, 0.1805], ["C", 0.5, 0.5, 0.1805], ["C", 0.6667, 0.8333, 0.1805], ["C", 0.5, 1.0, 0.1805], ["C", 0.6667, 0.3333, 0.1805], ["C", 0.8333, 0.6667, 0.1805], ["C", 0.8333, 0.1667, 0.1805], ["Si", 1.0, 0.5, 0.2222], ["Si", 0.1667, 0.8333, 0.2222], ["Si", 0.0, 0.0, 0.2222], ["Si", 0.1667, 0.3333, 0.2222], ["Si", 0.3333, 0.6667, 0.2222], ["Si", 0.3333, 0.1667, 0.2222], ["Si", 0.5, 0.5, 0.2222], ["Si", 0.6667, 0.8333, 0.2222], ["Si", 0.5, 1.0, 0.2222], ["Si", 0.6667, 0.3333, 0.2222], ["Si", 0.8333, 0.6667, 0.2222], ["Si", 0.8333, 0.1667, 0.2222], ["C", 0.1667, 0.6667, 0.2362], ["C", 0.3333, 0.0, 0.2362], ["C", 0.1667, 0.1667, 0.2362], ["C", 0.3333, 0.5, 0.2362], ["C", 0.5, 0.8333, 0.2362], ["C", 0.5, 0.3333, 0.2362], ["C", 0.6667, 0.6667, 0.2362], ["C", 0.8333, 0.0, 0.2362], ["C", 0.6667, 0.1667, 0.2362], ["C", 0.8333, 0.5, 0.2362], ["C", 0.0, 0.8333, 0.2362], ["C", 0.0, 0.3333, 0.2362], ["H", 0.1667, 0.6667, 0.2598], ["H", 0.3333, 0.0, 0.2598], ["H", 0.1667, 0.1667, 0.2598], ["H", 0.3333, 0.5, 0.2598], ["H", 0.5, 0.8333, 0.2598], ["H", 0.5, 0.3333, 0.2598], ["H", 0.6667, 0.6667, 0.2598], ["H", 0.8333, 0.0, 0.2598], ["H", 0.6667, 0.1667, 0.2598], ["H", 0.8333, 0.5, 0.2598], ["H", 0.0, 0.8333, 0.2598], ["H", 0.0, 0.3333, 0.2598], ["O", 0.0375, 0.0031, 0.963], ["O", 0.7213, 0.391, 0.7472], ["Ta", 0.3183, 0.0534, 0.7936], ["O", 0.6515, 0.6556, 0.6936], ["O", 0.9878, 0.046, 0.7477], ["O", 0.6681, 0.8331, 0.7597], ["O", 0.4864, 0.0097, 0.9645], ["O", 0.1976, 0.2176, 0.9166], ["Ta", 0.7191, 0.5084, 0.7775], ["O", 0.6057, 0.3785, 0.8059], ["O", 0.5017, 0.7884, 0.8059], ["O", 0.9845, 0.5102, 0.9619], ["O", 0.3886, 0.1424, 0.8316], ["Ta", 0.5055, 0.5022, 0.7154], ["O", 0.409, 0.6893, 0.86], ["O", 0.9604, 0.3191, 0.6949], ["O", 0.51, 0.007, 0.6414], ["O", 0.4934, 0.3249, 0.9166], ["O", 0.6504, 0.1953, 0.6954], ["O", 0.7995, 0.2884, 0.81], ["O", 0.3575, 0.6844, 0.9636], ["O", 0.8691, 0.0128, 0.8048], ["O", 0.6399, 0.3038, 0.9643], ["Ta", 0.1941, 0.1422, 0.7391], ["Al", 0.5541, 0.6784, 0.7834], ["O", 0.8434, 0.1825, 0.6404], ["O", 0.0178, 0.8158, 0.6888], ["O", 0.9167, 0.5948, 0.7897], ["O", 0.6653, 0.8145, 0.9662], ["O", 0.5229, 0.3649, 0.6948], ["Ta", 0.1082, 0.9997, 0.9239], ["O", 0.3621, 0.55, 0.7013], ["O", 0.782, 0.151, 0.7471], ["Al", 0.64, 0.4254, 0.8916], ["O", 0.3314, 0.3351, 0.7357], ["O", 0.3132, 0.147, 0.6406], ["O", 0.0045, 0.8027, 0.9127], ["O", 0.023, 0.9944, 0.641], ["O", 0.1412, 0.8131, 0.6411], ["Al", 0.6724, 0.673, 0.6556], ["O", 0.9969, 0.4945, 0.6411], ["O", 0.2713, 0.8529, 0.8034], ["O", 0.8902, 0.6499, 0.8478], ["O", 0.8007, 0.5175, 0.9124], ["Ta", 0.8188, 0.0131, 0.7658], ["O", 0.4155, 0.5281, 0.9145], ["Ta", 0.0672, 0.7235, 0.8284], ["O", 0.3507, 0.2026, 0.9644], ["Ta", 0.38, 0.5105, 0.8692], ["O", 0.2573, 0.0171, 0.7511], ["O", 0.2954, 0.0266, 0.9218], ["O", 0.2058, 0.3542, 0.9634], ["O", 0.2487, 0.196, 0.7863], ["O", 0.9833, 0.436, 0.7506], ["O", 0.664, 0.3354, 0.6401], ["Al", 0.2722, 0.3693, 0.7975], ["O", 0.8216, 0.6602, 0.9654], ["O", 0.1499, 0.3422, 0.6414], ["O", 0.9855, 0.174, 0.85], ["O", 0.5076, 0.1113, 0.7868], ["Ta", 0.3356, 0.6861, 0.6814], ["O", 0.3329, 0.0027, 0.6857], ["O", 0.1477, 0.649, 0.6898], ["O", 0.7949, 0.8405, 0.8543], ["O", 0.4792, 0.8618, 0.6943], ["O", 0.1049, 0.5676, 0.8181], ["Ta", 0.0445, 0.2136, 0.8897], ["O", 0.3379, 0.6711, 0.6409], ["Ta", 0.1762, 0.0056, 0.6675], ["O", 0.6765, 0.8235, 0.6407], ["O", 0.8315, 0.6599, 0.6417], ["Ta", 0.5062, 0.6946, 0.9409], ["Al", 0.992, 0.3265, 0.6564], ["O", 0.4982, 0.5163, 0.9642], ["Ta", 0.9798, 0.4166, 0.7924], ["O", 0.5914, 0.5412, 0.8696], ["Al", 0.6566, 0.3479, 0.6767], ["Ta", 0.5973, 0.2151, 0.8284], ["Ta", 0.8321, 0.3176, 0.7227], ["Al", 0.3471, 0.352, 0.9408], ["O", 0.8068, 0.1372, 0.9632], ["O", 0.8871, 0.2354, 0.9031], ["O", 0.1568, 0.1147, 0.6986], ["Ta", 0.4923, 0.1575, 0.9377], ["O", 0.9077, 0.0257, 0.9163], ["O", 0.5233, 0.5193, 0.6406], ["O", 0.3838, 0.5297, 0.7807], ["O", 0.6492, 0.3163, 0.8635], ["O", 0.0741, 0.9151, 0.8189], ["Al", 0.5061, 0.0274, 0.6791], ["Ta", 0.9879, 0.653, 0.6701], ["O", 0.2121, 0.7804, 0.8559], ["O", 0.0858, 0.3233, 0.7934], ["Ta", 0.9642, 0.9876, 0.84], ["O", 0.6168, 0.1289, 0.9133], ["O", 0.5502, 0.0168, 0.8427], ["Ta", 0.4047, 0.8333, 0.8325], ["O", 0.593, 0.8602, 0.9162], ["O", 0.8332, 0.4841, 0.6912], ["O", 0.3295, 0.4017, 0.8356], ["O", 0.6823, 0.6528, 0.8058], ["Al", 0.7285, 0.6584, 0.8434], ["O", 0.0755, 0.0368, 0.8777], ["Ta", 0.7547, 0.064, 0.9252], ["O", 0.1839, 0.4115, 0.8828], ["O", 0.6144, 0.5723, 0.7521], ["O", 0.1242, 0.7996, 0.9627], ["Ta", 0.9428, 0.6395, 0.9392]]}, "definitions": "The barrier for holes is the channel's valence edge less the insulator's, and that for electrons is the insulator's conduction edge less the channel's. By our own rule, the glass's valence edge passes over one filled level for every 20 anions, which in oxides usually puts it 0.2 to 0.7 eV under the highest, and with nitrogen can put it further. Its conduction edge passes over up to as many empty levels that are spread over fewer than ten atoms.", "run_times": ["r²SCAN and HSE06 on the channel's crystal (8 atoms): 8 s on 16 vCPUs (Intel Xeon).", "melt, quench and vibrations of the glass with PET-MAD, 6 runs (96 atoms): 1,826 to 2,094 s each on 4 vCPUs (AMD EPYC).", "r²SCAN relaxation of the glass in the DFT code, 6 runs (96 atoms): 164 to 780 s each on 16 vCPUs (AMD EPYC).", "levels of the glass in the DFT code, once with HSE06 and twice with dielectric-dependent PBE0, 6 runs (96 atoms): 174 to 640 s each on 16 vCPUs (AMD EPYC, Intel Xeon).", "melt and quench of the insulator on the channel with PET-MAD, 10 runs (276 atoms): 611 to 3,280 s each on 16 vCPUs (AMD EPYC, Intel Xeon).", "r²SCAN relaxation of the stack in the DFT code, 10 runs (372 atoms): 207 to 531 s each on 16 vCPUs (AMD EPYC, Intel Xeon)."]}